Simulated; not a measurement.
{"formula": "ZrTa2N", "space_group": "P4/nmm", "property": "optical response and colour of a metal", "method": {"name": "r²SCAN", "program": "dft", "known_error": "In our tests on 21 metals, its reflectance near 633 nm missed the measured one by 4 percentage points in the median, but by 19 to 28 in copper, TiN and AuAl₂, and in an earlier test by 38 in VN."}, "notes": ["The spectrum is that of independent particles, without local fields or spin–orbit coupling. The free electrons' damping isn't calculated, but taken as 0.1 eV. The transitions between bands are smeared by 0.1 eV, and their lifetimes, which would smooth peaks and dips, are left out.", "A reflectance is a flat surface's at normal incidence, and the colour is that of its mirror reflection in daylight. They and ε are means over polarisations. The film is free-standing and has that mean ε, and the sunlight is AM1.5G. The sphere is far smaller than the wavelength, and a value for a range is a mean over photon energy.", "The lowest plasmon is taken as the first energy at which ε₁ rises through zero with an ε₂ under 2, or under 5 if that zero is sharp. The strongest peak of energy loss can lie far higher. Over 8 eV ε₁ often grazes zero, so the plasmon can be many eV wide, and another zero could have counted. Its energy hasn't been tested against measurement."], "values": {"unscreened_plasma_energy_of_free_electrons_eV": 4.65, "least_unscreened_plasma_energy_over_polarisations_eV": 3.85, "polarisation_of_plasmon_and_onset": "across c", "lowest_plasmon_eV": 20.27, "interband_onset_eV": null, "reflectance_percent": {"450 nm": 48, "550 nm": 50, "633 nm": 59, "650 nm": 61}, "permittivity_at_633_nm": {"ε1": -6.9, "ε2": 15}, "interband_ε2": {"0.5 eV": 56, "0.75 eV": 49, "1 eV": 38, "1.25 eV": 37, "1.5 eV": 37, "2 eV": 14, "3 eV": 10, "5 eV": 9.2}, "plasmonic_quality_−ε1/ε2_at_633_nm": 0.47, "colour_CIELAB": {"L*": 78, "a*": 2, "b*": 3, "C*": 4}, "sunlight_absorbed_by_an_opaque_piece_percent": 38, "daylight_through_a_10_nm_film_percent": 29, "width_of_hyperbolic_range_eV": 0.0, "absorption_of_a_small_sphere_in_water_um2_per_um3": {"400 to 700 nm": 20, "700 to 1350 nm": 4.2}, "mean_interband_ε2_from_800_to_2500_nm": 43}, "structure": {"origin_choice": 2, "cell": {"a": 3.323, "c": 11.156}, "sites": [["Zr", "2c", 0.25, 0.25, 0.0991], ["Ta", "2c", 0.25, 0.25, 0.4263], ["Ta", "2c", 0.25, 0.25, 0.7122], ["N", "2c", 0.25, 0.25, 0.8998]], "relaxed_in": "r²SCAN", "starting_structure": "a calculated one from the Alexandria database"}, "ground_state": {"method": "r²SCAN", "program": "dft", "energy_above_hull_meV_per_atom": 36, "magnetic_order": "none"}, "notes_on_the_results": {"notes": ["The free electrons' plasma energy is 4.65 eV (5.0 across c and 3.8 along c). The plasmon is given for light polarised across c, where the crystal conducts best. That polarisation's ε₁ first rises through zero at 2.24 eV, but with an ε₂ of 13 that is too damped to count as a plasmon. The lowest zero that is sharp, or has little loss, is the plasmon at 20.27 eV.", "Up to 8 eV, the mean ε₂ of the transitions between bands has a local peak of 12 at 5.7 eV. For light polarised across c, the ε₂ of the transitions between bands is already over 1 at 0.3 eV, the lowest energy that is looked at, so no onset is given. A clear window, in which it stays under 1 just above the plasmon, is looked for only where the plasmon lies under 5 eV.", "At 633 nm, by axis, ε is −4.6 + 13i across c and −12 + 19i along c. Depending on the polarisation, it reflects 55% across c and 67% along c, a contrast of 12 points.", "The absorption of a small sphere of it in water has no strong, clear peak between 0.5 and 5 eV, but rises to 40 μm² per μm³ by 5 eV. The sphere's plasmon needs ε₁ near −3.5 and a small ε₂.", "From 3.04 eV to 3.62 eV, ε₁ is negative for one polarisation and positive for another, and that is the widest of several such stretches. But to count as hyperbolic it has to be larger in size than ε₂ in both, and no such range is 0.05 eV wide. Within that stretch it comes nearest at 3.22 eV, where ε is 1.7 + 8.3i across c and −2.3 + 11i along c."]}, "run_times": {"this_property": ["r²SCAN single point with independent-particle optics (8 atoms, 486 k-points, 68 empty bands): 29 min on 4 vCPUs (Intel Xeon Platinum 8259CL)."]}}